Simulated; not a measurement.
{"formula": "Y2C", "space_group": "R-3m", "property": "relaxed structure and ground state", "method": {"name": "r²SCAN+D4", "program": "dft", "in_general": "The crystal is relaxed with density functional theory in a plane-wave PAW code, using r²SCAN+D4, with spin. That is r²SCAN, a meta-GGA functional, with the D4 correction for dispersion forces. DFT starts from a learned potential's guess (PET-MAD or PET-OMat) where that lies near the starting structure, and from the starting structure too where the guess goes far. A few collinear magnetic orders are tried wherever a moment survives, and the relaxation keeps the starting symmetry unless such an order lowers it. All this is at 0 K, for perfectly ordered crystals, without zero-point energy, spin–orbit coupling or a Hubbard U. D4 adds an attraction between pairs of atoms, whose strength goes by their elements, their numbers of neighbours and their estimated charges, and a term for triples. For many elements the pairs' strength can change abruptly with the number of neighbours, which put steps of up to 40 meV per atom in the energies of their measured crystals as we scaled the cells. Such steps turned up with Be, Na, Mg, K, Ca, Cr, Mn, Fe, Co, Ni, Rb, Sr, Tc, Ru, Pd, In, Sn, Cs, Ba, Eu, Re, Os, Tl and Pb, though seldom with some of them. Smaller ones, of up to about 7 meV per atom, also turned up with some of the other elements, most often Mo and W."}, "values": {"volume_Å3_per_atom": 22.99, "density_g_per_cm3": 4.57, "formation_energy_eV_per_atom": -0.423, "band_gap_eV": 0.0, "magnetic_order": "ferromagnetic", "net_spin_moment_μB_per_formula_unit": 0.29, "largest_atomic_spin_moment_μB": 0.02}, "structure": {"cell": {"a": 3.611, "c": 18.324}, "sites": [["Y", "6c", 0, 0, 0.2602], ["C", "3a", 0, 0, 0]], "relaxed_in": "r²SCAN+D4", "starting_structure": "a measured one from the Crystallography Open Database", "before_relaxation": {"space_group": "R-3m", "cell": {"a": 3.625, "c": 17.964}, "sites": [["Y", "6c", 0, 0, 0.2579], ["C", "3a", 0, 0, 0]]}}, "measured": ["Measured at an unlisted temperature: a = 3.625 Å and c = 17.964 Å (Maehlen et al., Journal of Alloys and Compounds 351, 151, 2003; COD 1531888). The relaxed volume is 1.2% larger. In the measured cell, the relaxed fractional coordinates put every atom within 0.05 Å of its measured place."], "notes_on_the_results": {"notes": ["Relaxed Y₂C: space group R-3m, 3 atoms in the primitive cell, 22.99 Å³ per atom, 4.57 g/cm³", "Neighbours: Y has 3 C at 2.48 Å and 9 Y (3 at 3.40 and 6 at 3.61 Å). C has 6 Y at 2.48 Å [CY₆ octahedron, angles 86 to 94°].", "The strongest bonds, judged by their lengths, form layers, and the shortest contact between those is Y–Y at 4.01 Å.", "Formation energy: −0.423 eV per atom, from hcp Y (space group P6_3/mmc, ferromagnetic in r²SCAN+D4, unlike the real metal; the moments lower it by about 40 meV per atom) and graphite (space group P6_3/mmc).", "Magnetism: ferromagnetic, with a net moment of 0.29 μB per formula unit (μ₀M = 0.049 T). It lies between the atoms. DFT often gives a metal weak moments that the real one lacks, so these may not be real.", "This is the lowest state found from seven collinear starts. On the structure relaxed from parallel spins, rougher runs with fewer k-points give the states these energies in meV per Y: parallel, 0; no moments, +15.4. With each relaxed and with the full k-points, the best other state lies 16.4 meV per Y higher. Most of the moment lies outside the spheres of the atoms that count as magnetic, so these energies aren't couplings between those atoms' spins, and aren't counted as such.", "Band gap (r²SCAN+D4): none, so it is a metal. The density of states at the Fermi level, averaged over about 0.1 eV, is 0.41 per eV per atom. Its spin polarisation is 5%, in favour of the minority spin."]}, "run_times": {"this_calculation": ["r²SCAN+D4 single point, 10 runs: from 3 s (3 atoms, 500 k-points, light settings) to 13 s (6 atoms, 256 k-points, spin-polarised, light settings) on 4 vCPUs, summing to 58 s.", "r²SCAN+D4 relaxation, 2 runs (3 atoms): 4 s (500 k-points, 4 steps) and 9 s (578 k-points, spin-polarised, 6 steps) on 4 vCPUs (AMD EPYC).", "r²SCAN+D4 relaxation, 2 runs (3 atoms, 2,916 k-points, 4 steps): 13 s and 18 s (spin-polarised) on 16 vCPUs (Intel Xeon).", "r²SCAN+D4 single point with band energies (3 atoms, 2,916 k-points, bands at 300 k-points, spin-polarised): 12 s on 16 vCPUs (Intel Xeon).", "Together these used 16 vCPU-minutes."]}}